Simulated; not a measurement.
{"formula": "YHfCu4", "space_group": "P4/mmm", "property": "relaxed structure and formation energy", "method": {"name": "r²SCAN", "program": "dft", "known_error": "On alloys and other crystals with few anions or none in our tests, it missed measured formation enthalpies by 0.05 eV per atom and volumes by 1.5% on average. Its competing phases and elements may have used any of our builds. Put on one zero, their energies agreed within 0.13 meV per atom in nine of ten, but about one magnetic run in fifty ended in another state."}, "notes": ["A learned potential took the relaxation's first steps, and DFT finished it. No distortion of lower symmetry was looked for, except any that an order of spins or orbitals brings, so the crystal may be unstable against one.", "The values with spin–orbit coupling rest on a further run, with no atom moved. All the others leave it out.", "The hull is built from a list of measured and predicted phases of these elements, in the same method. Most of those were relaxed by a learned potential and then loosely by DFT, which in a few left the potential's cell as it was.", "In our tests the cohesive energies of 22 transition metals missed by 0.4 eV per atom on average, and a compound carries its elements' errors in proportion.", "The states at the Fermi level are averaged over about 0.1 eV.", "A label such as Cu1 counts that element's sites, in the structure's order.", "The formation energy is relative to hcp Y (ferromagnetic in r²SCAN, unlike the real metal; the moments lower that metal by about 40 meV per Y atom), hcp Hf and fcc Cu.", "Our list of phases has no other structure of this formula, so none was compared."], "values": {"formation_energy_eV_per_atom": -0.128, "energy_above_hull_meV_per_atom": 85, "cohesive_energy_eV_per_atom": 4.47, "band_gap_eV": 0.0, "states_at_fermi_level_per_eV_per_atom": 0.37, "unenhanced_sommerfeld_coefficient_mJ_per_K2_per_mol_of_atoms": 0.86, "density_g_per_cm3": 8.97, "volume_Å3_per_atom": 16.09, "magnetic_order": "none", "formation_energy_with_spin_orbit_eV_per_atom": -0.129, "band_gap_with_spin_orbit_eV": 0.0, "states_at_fermi_level_with_spin_orbit_per_eV_per_atom": 0.36, "dimensions_of_bonding": 3, "is_polar": false, "nearest_neighbours_Å": {"Hf–Cu": 2.62, "Cu–Cu": 2.66, "Y–Cu": 2.89}, "neighbours": {"Y": "10 Cu (2 at 2.89 and 8 at 2.90 Å) and 4 Y at 3.35 Å", "Hf": "10 Cu (2 at 2.62 and 8 at 2.76 Å) and 4 Hf at 3.35 Å", "Cu1": "5 Cu (4 at 2.66 and 1 at 2.82 Å), 4 Hf at 2.76 Å and 1 Y at 2.89 Å", "Cu2": "1 Hf at 2.62 Å, 9 Cu (4 at 2.66 and 5 at 3.35 Å) and 4 Y at 2.90 Å"}, "lowest_mixture_of_other_formulas": [{"formula": "Hf7Cu10", "space_group": "Cmce", "share_of_atoms": 0.405, "formation_energy_eV_per_atom": -0.19, "structure_is_from": "the Materials Project"}, {"formula": "YCu2", "space_group": "Imma", "share_of_atoms": 0.405, "formation_energy_eV_per_atom": -0.244, "structure_is_from": "the Materials Project"}, {"formula": "YCu5", "space_group": "P6/mmm", "share_of_atoms": 0.191, "formation_energy_eV_per_atom": -0.194, "structure_is_from": "the Materials Project"}], "energy_above_that_mixture_meV_per_atom": 85}, "structure": {"cell": {"a": 3.351, "c": 8.598}, "sites": [["Y", "1a", 0, 0, 0], ["Hf", "1d", 0.5, 0.5, 0.5], ["Cu", "2g", 0, 0, 0.336], ["Cu", "2h", 0.5, 0.5, 0.1949]], "relaxed_in": "r²SCAN", "before_relaxation": {"source": "a calculated one from the Open Quantum Materials Database", "space_group": "P4/mmm", "cell": {"a": 3.363, "c": 8.634}, "sites": [["Y", "1a", 0, 0, 0], ["Hf", "1d", 0.5, 0.5, 0.5], ["Cu", "2g", 0, 0, 0.3363], ["Cu", "2h", 0.5, 0.5, 0.1937]]}}, "notes_on_the_results": {"notes": ["No lower state came from starting with parallel or opposed spins."]}, "run_times": {"relaxation_and_ground_state": ["The learned potential PET-MAD, first guess at the structure, which DFT may not use (6 atoms): 13 s on 4 vCPUs (AMD EPYC).", "r²SCAN single point, 11 runs: from 8 s (6 atoms, 432 k-points, spin-polarised, light settings) to 32 s (12 atoms, 288 k-points, spin-polarised, light settings) on 4 vCPUs, summing to 3.0 min.", "r²SCAN single point (12 atoms, 288 k-points, spin-polarised, light settings): 10 s on 16 vCPUs (AMD EPYC).", "r²SCAN relaxation (6 atoms, 384 k-points, 5 steps): 14 s on 4 vCPUs (Intel Xeon).", "r²SCAN single point with band energies (6 atoms, 432 k-points, bands at 234 k-points): 15 s on 4 vCPUs (Intel Xeon).", "r²SCAN single point with density of states (6 atoms, 216 k-points, 1,728-point k-mesh for the density of states): 9 s on 4 vCPUs (AMD EPYC).", "r²SCAN+SOC single point with density of states (6 atoms, 216 k-points, 1,728-point k-mesh for the density of states): 13 s on 16 vCPUs (AMD EPYC).", "Together these used 22 vCPU-minutes."]}}